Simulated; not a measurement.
{"formula": "ScHf2NiIr2Al3", "space_group": "Amm2", "property": "Bader charges", "method": {"name": "r²SCAN, with Bader's analysis of the density", "program": "our DFT code", "known_error": "In our tests on over 100 crystals, our DFT code's and VASP's mean charges of an element differed by 0.01 e in the median, and by about 0.3 e at most, in perchlorates, where our DFT code's match a calculation with all the electrons."}, "notes": ["A Bader charge is not an oxidation state: in a salt it's usually smaller, and in an alloy it also counts how the atoms share the space.", "Our own script averages the atoms' charges, and gives any maximum of the density on a bond between two like atoms of a non-metal or metalloid to those atoms.", "Electrons between the atoms, as in an electride, count as an atom's unless the density has a maximum there.", "The values leave out spin–orbit coupling."], "values": {"mean_charges_e": {"Sc": 1.59, "Hf": 1.67, "Ni": -3.04, "Ir": -2.99, "Al": 1.36}, "mean_basin_volumes_Å3": {"Sc": 10.4, "Hf": 13.3, "Ni": 25.2, "Ir": 28.9, "Al": 9.4}}, "structure": {"cell": {"a": 3.359, "b": 12.356, "c": 7.141}, "sites": [["Sc", "2a", 0, 0, 0], ["Hf", "4d", 0, 0.2012, 0.3957], ["Ni", "2a", 0, 0, 0.5895], ["Ir", "4e", 0.5, 0.1696, 0.0988], ["Al", "2b", 0.5, 0, 0.343], ["Al", "4e", 0.5, 0.123, 0.7222]], "relaxed_in": "r²SCAN", "starting_structure": "a calculated one from the Open Quantum Materials Database"}, "ground_state": {"method": "r²SCAN", "program": "our DFT code", "energy_above_hull_meV_per_atom": 28, "magnetic_order": "none"}, "run_times": {"this_property": ["Our DFT code, r²SCAN single point with Bader charges (9 atoms, 600 k-points): 61 s on 4 vCPUs (AMD EPYC)."]}}